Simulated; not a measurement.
{"formula": "BaYGaS4", "space_group": "P2_1/m", "property": "Bader charges", "method": {"name": "r²SCAN+rVV10, with Bader's analysis of the density", "program": "our DFT code", "known_error": "In our tests on over 100 crystals, our DFT code's and VASP's mean charges of an element differed by 0.01 e in the median, and by about 0.3 e at most, in perchlorates, where our DFT code's match a calculation with all the electrons."}, "notes": ["A Bader charge is not an oxidation state: in a salt it's usually smaller, and in an alloy it also counts how the atoms share the space.", "Our own script averages the atoms' charges, and gives any maximum of the density on a bond between two like atoms of a non-metal or metalloid to those atoms.", "The remaining notes are on the crystal's structure and ground state.", "The gap in r²SCAN+rVV10 is typically 20 to 30% too narrow, by our tests."], "structure": {"cell": {"a": 6.471, "b": 6.64, "c": 8.386, "beta": 107.94}, "sites": [["Ba", "2e", 0.2484, 0.25, 0.4388], ["Y", "2e", 0.2754, 0.25, 0.946], ["Ga", "2e", 0.7292, 0.25, 0.8237], ["S", "2e", 0.924, 0.25, 0.644], ["S", "2e", 0.9484, 0.25, 0.0868], ["S", "4f", 0.4895, 0.508, 0.7811]], "relaxed_in": "r²SCAN+rVV10", "starting_structure": "a calculated one from the Alexandria database"}, "values": {"mean_charges_e": {"Ba": 1.53, "Y": 2.06, "Ga": 1.27, "S": -1.21}, "mean_basin_volumes_Å3": {"Ba": 26.7, "Y": 15.0, "Ga": 11.3, "S": 29.6}}, "ground_state": {"method": "r²SCAN+rVV10", "program": "our DFT code", "energy_above_hull_meV_per_atom": 58, "magnetic_order": "none"}, "run_times": {"this_property": ["Our DFT code, r²SCAN+rVV10 single point with Bader charges (14 atoms, 120 k-points): 12 s on 16 vCPUs (AMD EPYC)."]}}